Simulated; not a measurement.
{"material": "amorphous B₈₀H₂₀ at 1.748 g/cm³", "family": "covalent amorphous films", "design": {"base": "B", "second": "H", "second_percent": 20, "third": null, "third_percent": 0, "fourth": null, "fourth_percent": 0, "packing": 79}, "nominal_atomic_percent": {"B": 80.0, "H": 20.0}, "method": "One cell of this glass, which learned potentials quenched from the melt and DFT then relaxed. One cell's values scatter about the glass's. Springs hindered gas molecules from forming while it was hot, and where there is Si they also hinder any O from bonding to C or H. The density is an input. So fast a quench leaves far more dangling bonds than a real film has, and the composition may really crystallise or unmix. VASP then calculated the cells in r²SCAN+rVV10 at one k-point, without spin. A cell counts as relaxed if no force is over 0.15 eV/Å. A learned potential proposes how the ions follow a strain or a field, and directions in which it slides are pinned. That can leave one cell's modulus a fifth too high. The moduli are Voigt's averages, an upper bound. Neighbours are counted within 0.4 Å of the sum of their covalent radii but not across four-membered rings, and their means are over the atoms other than hydrogen. The mean bond length averages each kind of bond's median, and leaves out bonds to hydrogen. The formation energy is from the elements' crystals and molecules, whose runs had their own cutoff and k-meshes, with no correction. The electrons' responses are plain r²SCAN's. The spectrum is of independent electrons on a finer mesh, with the empty bands raised by HSE06's shift. The index is at 633 nm, from ε∞ in a finite field, with that spectrum's dispersion. A defect's absorption can pull a cell's index below √ε∞.", "check_against_measurements": {"summary": "Against measurements on deposited films, at their measured densities, this method's mean error, and its root-mean-square error in a change, were: Young's modulus 15% high and 31% (9 cases, and 4 with no value); index 31% high and 76% (10 cases, and 7 with no value); dielectric constant κ 4% low and 23% (13 cases, and 1 with no value). Over amorphous materials of all sorts, they were 1% high and 2% for 50 bond lengths, and 1% high and 13% for 53 coordination numbers. The index did no better than predicting no change. No formation energy or thermal conductivity was compared.", "properties": {"Young's modulus": {"bar": "missed, with an error in a change of 31%, against a bar of 22% and 143% for predicting no change", "least_change_taken_as_resolved": "37%"}, "dielectric constant κ": {"bar": "missed, with an error in a change of 23%, against a bar of 15% and 40% for predicting no change", "least_change_taken_as_resolved": "27%"}, "mean bond length": {"bar": "missed, with an error in a change of 2.7% among films, against a bar of 2% and 22% for predicting no change", "least_change_taken_as_resolved": "4%"}, "mean coordination number": {"bar": "missed, with an error in a change of 13% (15% among films), against a bar of 10% and 69% for predicting no change", "least_change_taken_as_resolved": "17%"}}, "failed": {"refractive index": "an error in a change of 76%, against a bar of 3.5% and 18% for predicting no change"}}, "caution": "Some of these results are doubtful; see the notes after them.", "atoms_in_the_cell": {"B": 93, "H": 23}, "density_g_per_cm3": 1.748, "youngs_modulus_gpa": 154.073, "mean_coordination": 6.043, "mean_bond_length_angstrom": 1.784, "formation_energy_ev_per_atom": 0.153, "pressure_gpa": -1.649, "bulk_modulus_gpa": 80.745, "shear_modulus_gpa": 65.176, "hse06_gap_between_levels_at_gamma_ev": 0.933, "failures": ["It gave no response to a field. Its ε∞ was very uneven or far too large, as a level in the gap can make it, and is left out."], "structure_from_the_learned_potential": {"cubic_cell_side_angstrom": 9.923, "positions_angstrom": {"B": [[6.898, 4.542, 7.176], [1.918, 9.512, 4.488], [9.328, 2.959, 3.272], [4.281, 1.302, 5.798], [0.079, 4.505, 2.792], [2.739, 5.559, 5.932], [1.471, 0.051, 9.588], [1.938, 7.406, 5.192], [4.2, 1.044, 0.163], [4.685, 4.882, 2.965], [3.64, 6.875, 5.188], [0.918, 9.505, 2.87], [2.011, 4.695, 9.076], [5.654, 4.912, 1.545], [1.215, 1.657, 6.837], [5.675, 4.166, 8.609], [1.653, 1.521, 8.483], [8.117, 5.834, 7.837], [4.327, 6.921, 9.844], [2.751, 6.842, 0.968], [0.808, 0.19, 6.004], [2.247, 3.049, 4.249], [9.106, 9.822, 5.291], [2.652, 5.761, 7.688], [0.485, 0.511, 4.3], [3.038, 5.455, 2.423], [7.057, 7.191, 8.306], [3.117, 5.366, 0.317], [9.048, 8.054, 4.83], [6.547, 4.783, 0.082], [1.084, 5.881, 8.272], [4.848, 5.142, 9.922], [3.031, 0.286, 8.738], [6.759, 6.232, 6.965], [0.678, 2.14, 4.137], [5.393, 5.176, 7.069], [1.752, 4.493, 5.133], [4.192, 6.541, 3.517], [4.634, 8.009, 2.667], [3.053, 9.681, 0.571], [3.721, 8.209, 1.131], [4.376, 4.794, 5.713], [7.643, 6.046, 9.569], [1.814, 4.623, 3.346], [2.028, 7.304, 8.264], [7.619, 4.335, 8.761], [4.067, 0.89, 3.097], [9.711, 5.978, 7.161], [0.311, 7.201, 6.047], [4.914, 9.443, 5.409], [1.512, 8.492, 6.611], [4.052, 4.216, 1.326], [5.859, 3.813, 5.918], [4.028, 6.121, 6.778], [2.97, 7.359, 2.553], [5.473, 7.878, 1.135], [9.871, 7.989, 3.048], [3.058, 8.656, 5.716], [5.952, 1.168, 7.981], [5.523, 0.4, 6.671], [1.1, 2.914, 5.66], [8.946, 4.418, 4.206], [5.979, 6.373, 0.509], [4.375, 8.008, 6.57], [1.484, 6.292, 9.865], [5.599, 2.213, 6.635], [1.141, 3.111, 2.832], [5.83, 1.296, 9.646], [1.603, 0.46, 1.415], [3.352, 2.067, 8.872], [3.524, 0.254, 4.601], [5.519, 2.411, 4.861], [4.83, 9.371, 3.678], [5.071, 2.629, 8.268], [5.518, 7.141, 7.41], [1.984, 2.963, 9.52], [0.516, 7.009, 4.326], [1.889, 2.216, 1.293], [3.48, 2.645, 0.721], [3.787, 7.237, 8.206], [3.271, 1.14, 1.648], [3.781, 2.138, 4.3], [2.929, 8.723, 7.675], [5.792, 6.51, 2.51], [9.701, 8.798, 6.555], [4.146, 1.48, 7.446], [0.784, 1.605, 0.103], [1.67, 7.974, 3.441], [0.492, 5.355, 4.225], [9.162, 9.475, 3.581], [4.799, 3.876, 4.376], [0.106, 4.389, 5.604], [9.306, 2.926, 5.063]], "H": [[8.497, 6.358, 0.405], [8.485, 2.363, 5.705], [7.985, 7.492, 4.928], [7.276, 8.343, 8.468], [9.343, 7.405, 2.16], [0.633, 6.395, 0.771], [8.553, 2.348, 2.606], [6.717, 1.595, 0.449], [7.883, 4.955, 4.24], [0.777, 9.055, 9.281], [9.699, 5.031, 1.776], [9.676, 4.69, 6.771], [6.433, 1.865, 4.341], [8.367, 3.449, 9.015], [8.096, 0.434, 5.607], [6.84, 6.598, 3.061], [9.095, 8.821, 7.575], [5.383, 0.495, 3.067], [8.222, 9.894, 2.988], [6.667, 4.12, 1.294], [6.218, 8.756, 0.823], [9.542, 1.822, 0.212], [1.267, 3.281, 1.591]]}}, "structure_relaxed_by_dft": {"cubic_cell_side_angstrom": 9.923, "positions_angstrom": {"B": [[6.908, 4.54, 7.219], [1.906, 9.475, 4.533], [9.24, 3.065, 3.358], [4.273, 1.276, 5.816], [0.003, 4.651, 2.947], [2.863, 5.361, 5.994], [1.478, 0.076, 9.549], [1.988, 7.555, 5.046], [4.216, 1.06, 0.222], [4.684, 4.921, 3.009], [3.609, 6.898, 5.165], [0.9, 9.54, 2.769], [1.943, 4.708, 9.096], [5.635, 4.936, 1.542], [1.164, 1.561, 6.867], [5.711, 4.17, 8.619], [1.634, 1.531, 8.488], [8.139, 5.837, 7.833], [4.405, 6.987, 9.824], [2.693, 6.715, 1.114], [0.727, 0.124, 5.931], [2.158, 3.019, 4.297], [9.054, 9.745, 5.19], [2.664, 5.875, 7.634], [0.458, 0.518, 4.22], [3.025, 5.452, 2.515], [7.039, 7.192, 8.321], [3.147, 5.383, 0.243], [9.013, 8.02, 4.625], [6.55, 4.777, 0.089], [1.081, 5.928, 8.182], [4.839, 5.154, 9.902], [3.025, 0.326, 8.692], [6.81, 6.27, 6.966], [0.587, 2.139, 4.16], [5.447, 5.225, 7.089], [1.744, 4.429, 5.258], [4.233, 6.553, 3.555], [4.64, 8.034, 2.68], [3.057, 9.684, 0.57], [3.715, 8.196, 1.137], [4.362, 4.616, 5.842], [7.698, 6.013, 9.576], [1.815, 4.666, 3.479], [2.081, 7.325, 8.211], [7.621, 4.323, 8.778], [4.007, 0.928, 3.111], [9.694, 5.919, 7.129], [0.289, 6.995, 5.779], [4.89, 9.437, 5.413], [1.499, 8.439, 6.524], [4.074, 4.216, 1.368], [5.819, 3.724, 6.003], [4.069, 6.112, 6.736], [3.024, 7.406, 2.569], [5.459, 7.879, 1.106], [9.91, 8.028, 2.878], [3.114, 8.663, 5.734], [5.901, 1.15, 8.022], [5.536, 0.375, 6.685], [1.047, 2.842, 5.709], [8.892, 4.455, 4.385], [6.031, 6.392, 0.537], [4.433, 8.046, 6.535], [1.726, 6.316, 9.693], [5.634, 2.15, 6.638], [1.046, 3.219, 2.904], [5.852, 1.175, 9.724], [1.581, 0.493, 1.377], [3.358, 2.106, 8.863], [3.501, 0.255, 4.6], [5.523, 2.372, 4.838], [4.818, 9.408, 3.666], [5.008, 2.663, 8.237], [5.515, 7.072, 7.36], [1.972, 2.975, 9.518], [0.554, 7.059, 4.143], [1.877, 2.259, 1.277], [3.489, 2.662, 0.738], [3.845, 7.321, 8.223], [3.237, 1.16, 1.666], [3.754, 2.124, 4.353], [2.937, 8.738, 7.619], [5.806, 6.528, 2.5], [9.64, 8.666, 6.411], [4.147, 1.309, 7.516], [0.773, 1.625, 0.104], [1.693, 8.049, 3.338], [0.465, 5.385, 4.5], [9.146, 9.463, 3.464], [4.782, 3.839, 4.396], [0.077, 4.337, 5.778], [9.249, 2.914, 5.129]], "H": [[8.57, 6.306, 0.407], [8.431, 2.31, 5.736], [7.972, 7.439, 4.674], [7.252, 8.337, 8.549], [9.46, 7.457, 1.937], [1.358, 6.932, 0.876], [8.434, 2.548, 2.646], [6.787, 1.404, 0.514], [7.827, 4.991, 4.465], [0.774, 9.103, 9.204], [9.627, 5.24, 1.963], [9.681, 4.57, 6.965], [6.402, 1.772, 4.318], [8.347, 3.417, 9.041], [8.044, 0.353, 5.511], [6.858, 6.612, 3.043], [9.03, 8.552, 7.422], [5.333, 0.532, 3.075], [8.22, 9.905, 2.857], [6.657, 4.13, 1.286], [6.174, 8.788, 0.796], [9.527, 1.825, 0.188], [1.186, 3.266, 1.657]]}}, "notes_on_the_results": {"known_limit": "A later test found that the cells of amorphous B₈₀H₂₀ at 1.748 g/cm³ (a packing of 79) have partly unmixed. On average, B is 95% of the atoms in a cell's richer half and 61% in the other, where a random mix would give about 86% and 74%. The means over the cells may therefore depend on their size, and needn't be a uniform film's. "}, "run_times": ["melt and quenches on learned NEPs in LAMMPS, and an anneal on PET-MAD-S 1.6, 6 runs (114 to 116 atoms): 6,352 to 8,130 s each on 4 vCPUs (AMD EPYC).", "r²SCAN+rVV10 relaxation in VASP, 6 runs (114 to 116 atoms): 418 to 816 s each on 16 vCPUs (AMD EPYC, Intel Xeon).", "r²SCAN response to a field in VASP, 3 runs (114 to 116 atoms): 447 to 740 s each on 16 vCPUs (AMD EPYC, Intel Xeon).", "r²SCAN+rVV10 force constants in VASP, 3 runs (114 to 116 atoms): 495 to 791 s each on 16 vCPUs (AMD EPYC).", "r²SCAN+rVV10 elastic constants in VASP, 6 runs (114 to 116 atoms): 442 to 1,382 s each on 16 vCPUs (AMD EPYC, Intel Xeon).", "HSE06 levels in VASP, 4 runs (114 to 116 atoms): 47 to 58 s each on 16 vCPUs (AMD EPYC, Intel Xeon).", "r²SCAN optical spectrum in VASP, 4 runs (114 to 116 atoms): 200 to 359 s each on 16 vCPUs (AMD EPYC, Intel Xeon).", "r²SCAN response to a field in VASP, with no result: 58 s on 16 vCPUs (Intel Xeon)."]}